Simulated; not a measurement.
{"formula": "Ba2HOBr", "space_group": "Cmme", "property": "band gap", "method": {"name": "HSE06, without phonons or spin–orbit coupling, but for the values that name the coupling", "program": "dft", "known_error": "In our tests on crystals other than halides to which it gave 4 to 6 eV, HSE06 missed 14 measured band gaps by 0.4 eV on average, nearly always too narrow, and 28 edges of absorption by as much, either way."}, "notes": ["HSE06's band edges were sought on its k-mesh, at points where the ground state's bands lie at or near their edges, and where its own levels pointed to a narrower gap. So a place that symmetry doesn't fix is usually taken from those bands, and is only rough.", "Coordinates of k are in the reciprocal axes of the conventional cell."], "values": {"band_gap_eV": 4.45, "gap_type": "indirect", "valence_top_at": "near k = (0.44, 0.18, 0.5)", "conduction_bottom_at": "near k = (0, 1, 0.07)", "least_direct_gap_eV": 4.83, "least_direct_gap_at": "near k = (0, 1, 0.07)", "band_gap_with_spin_orbit_eV": 4.44}, "structure": {"cell": {"a": 6.175, "b": 13.718, "c": 6.072}, "sites": [["Ba", "8m", 0, 0.0977, 0.2257], ["O", "4a", 0.25, 0, 0], ["H", "4b", 0.25, 0, 0.5], ["Br", "4g", 0, 0.25, 0.7488]], "relaxed_in": "r²SCAN+rVV10", "starting_structure": "a calculated one, made by putting other elements into a structure from the Materials Project or the Crystallography Open Database and relaxing it with the learned potential PET-OMat"}, "ground_state": {"method": "r²SCAN+rVV10", "program": "dft", "energy_above_hull_meV_per_atom": 0, "band_gap_eV": 3.71, "magnetic_order": "none"}, "notes_on_the_results": {"notes": ["The gap with spin–orbit coupling is HSE06's, less the 0.01 eV that the coupling takes from the gap in r²SCAN on this structure."]}, "run_times": {"this_property": ["HSE06 single point with band energies (10 atoms, 3×3×3 k-mesh, bands at 9 k-points): 23 s on 16 vCPUs (Intel Xeon).", "r²SCAN single point, 2 runs (10 atoms): 7 s (36 k-points) and 10 s (144 k-points) on 4 vCPUs (Intel Xeon).", "r²SCAN single point with band energies, 3 runs (10 atoms, 36 k-points): from 7 s (bands at 14 k-points) to 13 s (bands at 63 k-points) on 4 vCPUs (Intel Xeon), summing to 27 s.", "r²SCAN+SOC single point with band energies (10 atoms, 36 k-points, with a search for the band edges over many further k-points): 25 s on 16 vCPUs (Intel Xeon).", "Together these used 16 vCPU-minutes.", "Of these, the runs added for a study of the band edges with spin–orbit coupling (methods run: r²SCAN, r²SCAN+SOC) used 9.6 vCPU-minutes.", "A calculation may also rest on runs that weren't added for it."]}}